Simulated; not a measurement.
{"material": "amorphous Ti₄₃Nb₃₆Ta₂₁ oxide", "family": "optical oxide films and glasses", "design": {"base": "Ti", "second": "Ta", "second_percent": 21, "third": "Nb", "third_percent": 36, "fourth": null, "fourth_percent": 0}, "nominal_atomic_percent": {"Nb": 10.96, "O": 69.56, "Ta": 6.39, "Ti": 13.09}, "method": "One cell of this glass, which learned potentials quenched from the melt and DFT then relaxed. One cell's values scatter about the glass's. Springs kept the hot anions from pairing. So fast a quench leaves more disorder than a real glass has, and the composition may really crystallise or unmix. VASP then calculated the cells in r²SCAN+rVV10 at one k-point, without spin. A cell counts as relaxed if no force is over 0.15 eV/Å. A learned potential proposes how the ions follow a strain or a field, and directions in which it slides are pinned. That can leave one cell's modulus a fifth too high. The moduli are Voigt's averages, an upper bound. Neighbours are counted within 1.32 times the cation's usual distance to its three nearest anions, and their means are over the cations. The mean bond length averages each kind of bond's median. The formation energy is from the elements' crystals and molecules, whose runs had their own cutoff and k-meshes, with no correction. The electrons' responses are plain r²SCAN's. The spectrum is of independent electrons on a finer mesh, with the empty bands raised by HSE06's shift. Tauc's line is fitted where α is 30,000 to 200,000 per cm, and no gap is given where it ends well below the cells' lowest transitions. The index is at 633 nm, from ε∞ in a finite field, with that spectrum's dispersion.", "check_against_measurements": {"summary": "Against measurements on dense films and bulk glasses of oxides and oxynitrides, this method's mean error, and its root-mean-square error in a change, were: density 1% low and 5% (45 cases); Young's modulus 18% low and 21% (29 cases); index 1% high and 3% (34 cases); dielectric constant κ 3% low and 37% (76 cases); Tauc gap 13% low and 23% (31 cases, and 1 with no value). Over amorphous materials of all sorts, they were 1% high and 2% for 50 bond lengths, and 1% high and 13% for 53 coordination numbers. No formation energy or thermal conductivity was compared.", "properties": {"density": {"bar": "met", "least_change_taken_as_resolved": "12%"}, "Young's modulus": {"bar": "missed, with an error in a change of 21% (23% among films), against a bar of 11% and 64% for predicting no change", "least_change_taken_as_resolved": "26%"}, "refractive index": {"bar": "missed, with an error in a change of 4.1% among films, against a bar of 3.5% and 19% for predicting no change", "least_change_taken_as_resolved": "7%"}, "dielectric constant κ": {"bar": "missed, with an error in a change of 37% (45% among films), against a bar of 15% and 90% for predicting no change", "least_change_taken_as_resolved": "57%"}, "Tauc gap": {"bar": "missed, with an error in a change of 23%, against a bar of 9% and 39% for predicting no change", "least_change_taken_as_resolved": "26%"}, "mean bond length": {"bar": "missed, with an error in a change of 2.7% among films, against a bar of 2% and 22% for predicting no change", "least_change_taken_as_resolved": "4%"}, "mean coordination number": {"bar": "missed, with an error in a change of 13% (15% among films), against a bar of 10% and 69% for predicting no change", "least_change_taken_as_resolved": "17%"}}}, "atoms_in_the_cell": {"Nb": 12, "O": 71, "Ta": 6, "Ti": 13}, "density_g_per_cm3": 4.897, "youngs_modulus_gpa": 113.874, "mean_coordination": 5.677, "mean_bond_length_angstrom": 1.947, "formation_energy_ev_per_atom": -3.063, "bulk_modulus_gpa": 85.301, "shear_modulus_gpa": 44.569, "failures": [], "structure_from_the_learned_potential": {"cubic_cell_side_angstrom": 11.022, "positions_angstrom": {"Nb": [[2.341, 10.571, 1.097], [8.064, 1.93, 8.988], [10.024, 0.942, 0.323], [10.458, 9.961, 8.228], [6.095, 5.569, 6.335], [4.33, 0.685, 4.67], [9.354, 9.284, 5.154], [10.318, 2.729, 3.762], [4.094, 6.773, 4.102], [10.273, 6.798, 8.391], [7.868, 6.934, 0.284], [5.464, 1.013, 0.259]], "O": [[6.658, 1.388, 1.691], [8.831, 6.444, 9.372], [7.816, 1.374, 7.187], [6.779, 5.506, 10.711], [9.636, 2.962, 5.674], [6.908, 3.297, 8.961], [9.667, 7.513, 0.927], [8.263, 5.755, 1.882], [0.299, 1.365, 4.505], [8.899, 10.674, 1.066], [6.962, 10.08, 3.095], [1.084, 7.307, 6.961], [7.139, 4.025, 6.057], [5.914, 1.652, 5.094], [1.334, 4.089, 8.334], [6.957, 0.557, 9.863], [0.482, 9.542, 5.02], [1.121, 4.14, 5.344], [6.73, 7.819, 1.477], [0.441, 6.053, 9.679], [10.811, 8.477, 9.574], [5.012, 10.249, 5.79], [4.22, 5.503, 10.876], [2.193, 6.908, 0.112], [3.708, 9.101, 1.309], [4.935, 5.108, 4.742], [3.035, 1.196, 8.47], [4.547, 10.697, 3.182], [2.655, 0.299, 5.589], [9.701, 8.383, 7.252], [3.431, 2.396, 4.023], [7.771, 8.606, 10.27], [8.298, 1.929, 3.96], [10.404, 5.471, 6.889], [9.058, 2.369, 10.681], [0.835, 0.734, 0.49], [9.661, 2.972, 8.335], [2.126, 9.824, 10.334], [5.016, 8.043, 10.169], [3.654, 0.877, 0.915], [1.827, 10.557, 2.897], [5.339, 2.801, 10.822], [9.876, 4.731, 3.749], [3.067, 6.422, 8.615], [0.299, 5.92, 1.616], [9.766, 1.752, 2.125], [3.357, 9.063, 7.737], [5.649, 5.426, 8.139], [1.152, 10.444, 7.821], [5.966, 10.113, 0.723], [0.527, 6.984, 4.026], [0.893, 8.698, 1.583], [9.994, 10.787, 6.562], [3.648, 3.366, 6.436], [4.687, 7.262, 6.192], [9.394, 10.503, 3.795], [7.635, 9.565, 5.638], [1.966, 4.113, 0.236], [0.78, 3.291, 2.664], [6.309, 9.107, 7.904], [5.579, 8.115, 4.104], [7.213, 6.922, 6.135], [9.178, 7.744, 3.999], [1.0, 1.978, 6.97], [3.661, 3.866, 9.112], [2.707, 6.068, 5.557], [2.9, 5.18, 3.168], [2.875, 8.263, 4.116], [9.722, 0.207, 9.426], [4.653, 10.759, 9.717], [4.488, 7.034, 2.209]], "Ta": [[8.078, 0.456, 2.643], [5.489, 9.041, 2.323], [6.187, 9.449, 9.717], [10.84, 3.499, 7.067], [5.467, 4.463, 9.804], [9.764, 6.326, 2.797]], "Ti": [[7.535, 2.314, 5.657], [1.31, 8.875, 3.534], [2.998, 10.425, 8.853], [0.392, 7.587, 0.231], [0.92, 0.316, 5.905], [2.707, 2.819, 7.872], [2.963, 7.379, 7.181], [1.621, 4.649, 1.892], [2.257, 5.157, 9.759], [0.843, 6.071, 5.556], [3.052, 3.942, 4.801], [3.931, 7.249, 0.398], [5.991, 8.815, 6.095]]}}, "structure_relaxed_by_dft": {"cubic_cell_side_angstrom": 11.031, "positions_angstrom": {"Nb": [[2.344, 10.554, 1.087], [8.076, 1.953, 8.992], [10.039, 0.964, 0.316], [10.456, 9.981, 8.25], [6.089, 5.559, 6.336], [4.361, 0.662, 4.696], [9.373, 9.288, 5.169], [10.338, 2.724, 3.77], [4.087, 6.777, 4.104], [10.273, 6.808, 8.379], [7.873, 6.951, 0.276], [5.494, 1.017, 0.27]], "O": [[6.68, 1.373, 1.704], [8.855, 6.444, 9.394], [7.845, 1.369, 7.186], [6.757, 5.552, 10.693], [9.643, 2.979, 5.672], [6.903, 3.312, 8.973], [9.689, 7.54, 0.933], [8.265, 5.777, 1.867], [0.29, 1.358, 4.519], [8.914, 10.691, 1.044], [6.983, 10.081, 3.079], [1.072, 7.318, 6.98], [7.141, 4.022, 6.064], [5.945, 1.639, 5.097], [1.316, 4.106, 8.353], [6.948, 0.58, 9.865], [0.5, 9.548, 5.037], [1.108, 4.155, 5.363], [6.722, 7.821, 1.47], [0.448, 6.093, 9.692], [10.822, 8.505, 9.573], [5.027, 10.243, 5.792], [4.202, 5.501, 10.896], [2.195, 6.903, 0.128], [3.716, 9.093, 1.338], [4.922, 5.101, 4.755], [2.997, 1.209, 8.519], [4.561, 10.696, 3.198], [2.665, 0.308, 5.596], [9.69, 8.396, 7.274], [3.457, 2.4, 4.036], [7.773, 8.623, 10.277], [8.336, 1.922, 3.954], [10.408, 5.481, 6.903], [9.055, 2.388, 10.687], [0.841, 0.685, 0.452], [9.656, 2.995, 8.329], [2.164, 9.776, 10.332], [4.997, 8.057, 10.165], [3.676, 0.825, 0.902], [1.82, 10.569, 2.898], [5.349, 2.81, 10.841], [9.889, 4.732, 3.728], [3.068, 6.444, 8.635], [0.298, 5.921, 1.614], [9.804, 1.766, 2.109], [3.35, 9.077, 7.706], [5.625, 5.412, 8.134], [1.147, 10.459, 7.838], [5.949, 10.118, 0.702], [0.535, 6.983, 4.017], [0.921, 8.705, 1.57], [10.007, 10.793, 6.569], [3.628, 3.371, 6.463], [4.682, 7.258, 6.195], [9.427, 10.494, 3.79], [7.651, 9.567, 5.64], [1.951, 4.133, 0.239], [0.812, 3.298, 2.69], [6.313, 9.091, 7.903], [5.574, 8.116, 4.106], [7.206, 6.927, 6.133], [9.199, 7.742, 4.024], [0.994, 1.981, 6.976], [3.646, 3.877, 9.134], [2.697, 6.085, 5.581], [2.885, 5.199, 3.204], [2.864, 8.259, 4.113], [9.717, 0.231, 9.428], [4.662, 10.774, 9.673], [4.482, 7.014, 2.218]], "Ta": [[8.121, 0.441, 2.639], [5.501, 9.051, 2.33], [6.17, 9.464, 9.725], [10.859, 3.508, 7.069], [5.452, 4.467, 9.811], [9.773, 6.339, 2.796]], "Ti": [[7.566, 2.31, 5.659], [1.306, 8.894, 3.521], [2.996, 10.428, 8.851], [0.388, 7.589, 0.21], [0.93, 0.306, 5.925], [2.693, 2.831, 7.906], [2.956, 7.388, 7.187], [1.623, 4.661, 1.904], [2.248, 5.188, 9.784], [0.846, 6.087, 5.557], [3.071, 3.933, 4.804], [3.935, 7.249, 0.406], [6.013, 8.791, 6.106]]}}, "run_times": ["melt and quench on the learned potential PET-MAD-S 1.6 (with VASP's single points, to correct its pressure), 6 runs (98 to 102 atoms): 7,717 to 8,661 s each on 4 vCPUs (AMD EPYC).", "r²SCAN+rVV10 relaxation in VASP, 6 runs (98 to 102 atoms): 540 to 2,087 s each on 16 vCPUs (AMD EPYC, Intel Xeon).", "r²SCAN response to a field in VASP, 4 runs (98 to 102 atoms): 1,986 to 4,086 s each on 16 vCPUs (AMD EPYC, Intel Xeon).", "r²SCAN+rVV10 force constants in VASP, 4 runs (98 to 102 atoms): 888 to 1,403 s each on 16 vCPUs (AMD EPYC, Intel Xeon).", "r²SCAN+rVV10 elastic constants in VASP, 6 runs (98 to 102 atoms): 1,134 to 2,050 s each on 16 vCPUs (AMD EPYC, Intel Xeon).", "HSE06 levels in VASP, 4 runs (98 to 102 atoms): 273 to 511 s each on 16 vCPUs (AMD EPYC, Intel Xeon).", "r²SCAN optical spectrum in VASP, 4 runs (98 to 102 atoms): 686 to 863 s each on 16 vCPUs (AMD EPYC, Intel Xeon).", "r²SCAN response to a field in VASP (again, by damped steps, as the Born charges had missed their sum rule), 2 runs (98 to 102 atoms): 2,943 to 4,467 s each on 16 vCPUs (Intel Xeon)."]}